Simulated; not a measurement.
{"formula": "Ti3Ni2Pd2As4", "space_group": "Pm", "property": "orbital make-up of the electronic states", "method": {"name": "r²SCAN, with Löwdin's projections of the states", "program": "our DFT code", "known_error": "In our tests on 61 crystals, our DFT code and VASP agreed within 0.05 eV on a centre and 1 point on a share nine times in ten, but another choice of orbitals often changes a share by 10 to 60% of itself, and typically moves a centre by 0.1 eV, or by 0.3 for an early metal's d and 0.7 for a metal's p."}, "notes": ["Our DFT code projects the states on free atoms' orbitals, made orthogonal by Löwdin's method, and our own script averages over energy, so counts and shares are approximate.", "A shell's centre is the mean energy of the middle 80% of its filled states, over all its element's atoms, and its marks are the means around their 10% and 90% points. Its count includes its share of the bonds, so a formally empty shell has one too.", "Energies are from the Fermi level, and states are counted down to −12 eV, or −17 for Ti 3d, As 4s and As 4p. A shell may have gaps between its marks, so its centre is a mean and needn't be a level. Weight in a distant band can pull a mark far out, and the centre too.", "Densities of states are of both spins, and are converged to about 5%, except beside narrow peaks and in dips. Those at the Fermi level are averaged over about 0.1 eV, so beside a steep edge they take in its tail.", "The rest of the states lies in shells that aren't named, such as most elements' outer s, or in no orbital, as between the atoms. Most metals' empty p shells aren't projected on, so their neighbours' counts and shares take in part of that weight."], "values": {"filled_shells": {"Ti 3d": {"electrons_per_atom": 2.9, "centre_eV": -2.34, "lower_mark_eV": -6.3, "upper_mark_eV": -0.6}, "Ni 3d": {"electrons_per_atom": 8.9, "centre_eV": -2.21, "lower_mark_eV": -4.0, "upper_mark_eV": -0.9}, "Pd 4d": {"electrons_per_atom": 9.2, "centre_eV": -3.84, "lower_mark_eV": -5.7, "upper_mark_eV": -1.7}, "As 4s": {"electrons_per_atom": 1.6, "centre_eV": -12.25, "lower_mark_eV": -13.1, "upper_mark_eV": -8.0}, "As 4p": {"electrons_per_atom": 3.8, "centre_eV": -4.37, "lower_mark_eV": -6.5, "upper_mark_eV": -1.3}}, "states_at_the_fermi_level_per_eV_per_atom": 0.17, "mean_states_per_eV_per_atom_in_ranges_from_the_fermi_level": {"−1.5 to 0 eV": 0.67, "−0.3 to 0 eV": 0.16, "0 to 0.3 eV": 0.53, "0 to 1.5 eV": 0.79}, "shares_at_the_fermi_level_percent": {"Ti 3d": 56, "Ni 3d": 16, "As 4p": 14, "Pd 4d": 9, "As 4s": 1, "the rest": 4}, "states_at_the_fermi_level_per_eV_per_atom_of_its_element": {"Ti 3d": 0.34, "Ni 3d": 0.15, "Pd 4d": 0.08, "As 4s": 0.003, "As 4p": 0.063}}, "structure": {"cell": {"a": 6.272, "b": 3.721, "c": 7.379, "beta": 91.67}, "sites": [["Ti", "1a", 0, 0, 0], ["Ti", "1a", 0.4968, 0, 0.118], ["Ti", "1b", 0.5725, 0.5, 0.4925], ["Ni", "1b", 0.1824, 0.5, 0.2461], ["Ni", "1b", 0.6674, 0.5, 0.8666], ["Pd", "1a", 0.3982, 0, 0.7414], ["Pd", "1a", 0.8904, 0, 0.3821], ["As", "1a", 0.2907, 0, 0.4165], ["As", "1a", 0.8032, 0, 0.7027], ["As", "1b", 0.2736, 0.5, 0.9383], ["As", "1b", 0.785, 0.5, 0.1718]], "relaxed_in": "r²SCAN", "starting_structure": "a calculated one from the Open Quantum Materials Database"}, "ground_state": {"method": "r²SCAN", "program": "our DFT code", "energy_above_hull_meV_per_atom": 13, "magnetic_order": "none"}, "notes_on_the_results": {"notes": ["Within 1.5 eV of the Fermi level the density of states, per eV and atom and averaged over about 0.1 eV, is highest (1.03) at +1.30 eV. Within 1.5 eV of the Fermi level it is lowest (0.14) at −0.10 eV.", "The remaining notes are on the crystal's structure and ground state.", "The crystal lies 13 meV per atom above another structure of this formula, one from OQMD in space group Pm too but with its atoms arranged differently."]}, "run_times": {"this_property": ["Our DFT code, r²SCAN single point with density of states (11 atoms, 300 k-points, 1,782-point k-mesh for the density of states): 74 s on 16 vCPUs (AMD EPYC)."]}}